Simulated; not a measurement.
{"formula": "HfZr2Au6", "space_group": "C2/m", "property": "optical response and colour of a metal", "method": {"name": "r²SCAN", "program": "dft", "known_error": "In our tests on 21 metals, its reflectance near 633 nm missed the measured one by 4 percentage points in the median, but by 19 to 28 in copper, TiN and AuAl₂, and in an earlier test by 38 in VN."}, "notes": ["The spectrum is that of independent particles, without local fields or spin–orbit coupling. The free electrons' damping isn't calculated, but taken as 0.1 eV. The transitions between bands are smeared by 0.1 eV, and their lifetimes, which would smooth peaks and dips, are left out.", "A reflectance is a flat surface's at normal incidence, and the colour is that of its mirror reflection in daylight. They and ε are means over polarisations. The film is free-standing and has that mean ε, and the sunlight is AM1.5G. The sphere is far smaller than the wavelength, and a value for a range is a mean over photon energy.", "r²SCAN puts the filled d bands of Au too high, so any transitions from them begin too low, in a true metal by some tenths of an eV.", "The lowest plasmon is taken as the first energy at which ε₁ rises through zero with an ε₂ under 2, or under 5 if that zero is sharp. The strongest peak of energy loss can lie far higher. Over 8 eV ε₁ often grazes zero, so the plasmon can be many eV wide, and another zero could have counted. Its energy hasn't been tested against measurement."], "values": {"unscreened_plasma_energy_of_free_electrons_eV": 3.24, "least_unscreened_plasma_energy_over_polarisations_eV": 2.88, "polarisation_of_plasmon_and_onset": "in the direction in which the crystal conducts best", "lowest_plasmon_eV": 12.18, "interband_onset_eV": null, "reflectance_percent": {"450 nm": 46, "550 nm": 51, "633 nm": 51, "650 nm": 51}, "permittivity_at_633_nm": {"ε1": 6.3, "ε2": 21}, "interband_ε2": {"0.5 eV": 44, "0.75 eV": 33, "1 eV": 24, "1.25 eV": 22, "1.5 eV": 19, "2 eV": 21, "3 eV": 14, "5 eV": 14}, "colour_CIELAB": {"L*": 76, "a*": -1, "b*": 4, "C*": 4}, "sunlight_absorbed_by_an_opaque_piece_percent": 48, "daylight_through_a_10_nm_film_percent": 23, "width_of_hyperbolic_range_eV": 0.0, "absorption_of_a_small_sphere_in_water_um2_per_um3": {"400 to 700 nm": 14, "700 to 1350 nm": 5.5}, "mean_interband_ε2_from_800_to_2500_nm": 28}, "structure": {"cell": {"a": 5.008, "b": 15.646, "c": 4.992, "beta": 119.84}, "sites": [["Hf", "2a", 0, 0, 0], ["Zr", "4h", 0, 0.1656, 0.5], ["Au", "4i", 0.3334, 0, 0.6672], ["Au", "8j", 0.1694, 0.3357, 0.8359]], "relaxed_in": "r²SCAN", "starting_structure": "a calculated one from the Alexandria database"}, "ground_state": {"method": "r²SCAN", "program": "dft", "energy_above_hull_meV_per_atom": 47, "magnetic_order": "none"}, "notes_on_the_results": {"notes": ["The free electrons' plasma energy is 3.24 eV (3.7 along b, 3.1 at 20° from c and 2.9 at 50° from a). The plasmon is given for light polarised in the direction in which the crystal conducts best. That polarisation's ε₁ first rises through zero at 1.46 eV, but with an ε₂ of 19 that is too damped to count as a plasmon. The lowest zero that is sharp, or has little loss, is the plasmon at 12.18 eV.", "Up to 8 eV, the mean ε₂ of the transitions between bands has a local peak of 14 at 5.3 eV. For light polarised in the direction in which the crystal conducts best, the ε₂ of the transitions between bands is already over 1 at 0.3 eV, the lowest energy that is looked at, so no onset is given. A clear window, in which it stays under 1 just above the plasmon, is looked for only where the plasmon lies under 5 eV.", "At 633 nm, depending on the polarisation, the reflectance runs from 49 to 53%, a contrast of 4 points.", "The absorption of a small sphere of it in water has no strong, clear peak between 0.5 and 5 eV, but rises to 30 μm² per μm³ by 5 eV. The sphere's plasmon needs ε₁ near −3.5 and a small ε₂.", "From 0.43 eV to 1.46 eV, ε₁ is negative for one polarisation and positive for another, and that is the widest of several such stretches. But to count as hyperbolic it has to be larger in size than ε₂ in both, and no such range is 0.05 eV wide. Within that stretch it comes nearest at 0.90 eV, where ε is −8.8 + 27i along b and 7.6 + 25i at 48° from a."]}, "run_times": {"this_property": ["r²SCAN single point with independent-particle optics (9 atoms, 375 k-points, 148 bands, k·p interpolation between the k-points): 2.6 min on 4 vCPUs (AMD EPYC)."]}}